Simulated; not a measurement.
{"formula": "Cu2HgSnTe3S", "space_group": "Cm", "property": "electronic permittivity and Born charges", "method": {"name": "HSE06 perturbation theory, with the ions held, on the structure from r²SCAN+rVV10", "program": "dft", "known_error": "In our tests of HSE06 on 19 crystals without moments, the electronic permittivity was typically 2% from the measured one, and at worst 35% too low."}, "notes": ["HSE06, or a U, can also open a gap in a crystal that is really a metal, and an insulator's response then doesn't apply to it.", "The structure's stability wasn't tested in HSE06.", "The remaining notes are on the crystal's structure and ground state.", "The ground state's two gaps alone don't show whether spin–orbit coupling has inverted the bands.", "r²SCAN+rVV10 puts Cu's and Ag's filled d levels too high, so such a compound's gap is typically 0.6 to 1.1 eV too narrow, and can close."], "caution": "Some of these results are doubtful; see the notes after them.", "structure": {"cell": {"a": 8.547, "b": 8.579, "c": 7.306, "beta": 125.2}, "sites": [["Cu", "4b", 0, 0.2237, 0], ["Hg", "2a", 0.4779, 0, 0.4662], ["Sn", "2a", 0.0054, 0, 0.4664], ["Te", "2a", 0.6053, 0, 0.1852], ["Te", "4b", 0.1349, 0.2475, 0.765], ["S", "2a", 0.1013, 0, 0.203]], "relaxed_in": "r²SCAN+rVV10", "starting_structure": "a calculated one from the Open Quantum Materials Database"}, "values": {"electronic_permittivity": null, "refractive_index": null, "principal_refractive_indices": null, "birefringence": null, "reflectance_below_the_gap": null, "electronic_polarisability_Å3_per_formula_unit": null, "electronic_permittivity_tensor": null, "born_charges_e": null}, "ground_state": {"method": "r²SCAN+rVV10", "program": "dft", "energy_above_hull_meV_per_atom": 35, "magnetic_order": "none"}, "notes_on_the_results": {"notes": ["The numbers that follow are only as calculated, and are too unsure to count as results. The response to a field didn't converge with the k-points of our usual mesh, and no finer one was run.", "Electronic permittivity ε∞, with the ions held: 10.80 along b, and from 9.69 to 10.85 in the plane of a and c, with a mean of 10.45. Well below the gap and above the vibrations, the mean gives a refractive index of 3.232, and the birefringence is 0.180.", "Born charges in e, as means over directions: Cu +0.95 (principal values +0.73, +1.03 and +1.09), Hg +2.96, Sn +2.84, Te1 −1.67 (principal values −2.52, −1.35 and −1.16), Te2 −1.66 (principal values −2.58, −1.58 and −0.83), S −2.69 (principal values −3.75, −2.43 and −1.89).", "The crystal has no gap in r²SCAN+rVV10, and a separate run found one of 0.36 eV in HSE06. Band gap in HSE06, with spin–orbit coupling: 0.23 eV, against 0.36 eV without it. With it the least direct gap is 0.30 eV.", "Where the gap without exact exchange is narrow or closed, as it is here, HSE06's electronic permittivity can be far off."]}, "run_times": {"this_property": ["HSE06 single point (8 atoms, 36 k-points): 32 s on 16 vCPUs (AMD EPYC).", "HSE06 DFPT permittivity and Born charges with their ground state (8 atoms, 36 k-points): 28 min on 16 vCPUs (AMD EPYC).", "Together these used 7.5 vCPU-hours."]}}